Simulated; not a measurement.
{"formula": "Sc3Cr2Mn7", "space_group": "C2", "property": "relaxed structure and formation energy", "method": {"name": "r²SCAN", "program": "dft", "known_error": "On magnetic metals in our tests, it missed measured formation enthalpies by 0.08 eV per atom and volumes by 2% on average. Its competing phases and elements may have used any of our builds. Put on one zero, their energies agreed within 0.13 meV per atom in nine of ten, but about one magnetic run in fifty ended in another state."}, "notes": ["A learned potential took the relaxation's first steps, and DFT finished it. No distortion of lower symmetry was looked for, except any that an order of spins or orbitals brings, so the crystal may be unstable against one.", "The hull is built from a list of measured and predicted phases of these elements, in the same method. Most of those were relaxed by a learned potential and then loosely by DFT, which in a few left the potential's cell as it was.", "In our tests the cohesive energies of 22 transition metals missed by 0.4 eV per atom on average, and a compound carries its elements' errors in proportion.", "The states at the Fermi level are averaged over about 0.1 eV.", "A label such as Sc1 counts that element's sites, in the structure's order.", "Our list of phases has no other structure of this formula, so none was compared.", "r²SCAN puts the magnetic metals Cr, Fe and Co too low in energy beside many of their compounds, so one that has been made can seem unstable, most of all where that element is among its competing phases. In our tests, the formation energies of CoSb, Co₂P, Zr₂Co, HfCo₂, FeGe, FeSi and Cr₃Si lay about 0.1 to 0.2 eV per atom above measured ones, but those of Pt's alloys with Cr or Fe (CrPt₃, FePt, FePt₃ and Fe₃Pt) lay about as far below.", "A non-collinear magnetic order, of which none was calculated, may be lower.", "r²SCAN can give a metal moments that are too large, or that the real one lacks, and can choose the wrong order.", "r²SCAN's large moments on Mn made several metals' volumes over 5% too large in our tests."], "structure": {"cell": {"a": 9.14, "b": 5.245, "c": 8.983, "beta": 109.54}, "sites": [["Sc", "2a", 0, 0, 0], ["Sc", "4c", 0.1439, 0.972, 0.4304], ["Cr", "4c", 0.166, 0.5234, 0.9976], ["Mn", "2b", 0, 0.4943, 0.5], ["Mn", "4c", 0.0791, 0.4559, 0.2431], ["Mn", "4c", 0.1599, 0.2069, 0.749], ["Mn", "4c", 0.1781, 0.7188, 0.7468]], "relaxed_in": "r²SCAN", "before_relaxation": {"source": "a calculated one from the Alexandria database", "space_group": "R-3m", "cell": {"a": 5.05, "c": 22.768}, "sites": [["Sc", "3a", 0, 0, 0], ["Sc", "6c", 0, 0, 0.1428], ["Cr", "6c", 0, 0, 0.3342], ["Mn", "3b", 0, 0, 0.5], ["Mn", "18h", 0.1651, 0.8349, 0.2511]]}}, "values": {"formation_energy_eV_per_atom": -0.034, "energy_above_hull_meV_per_atom": 72, "cohesive_energy_eV_per_atom": 3.51, "band_gap_eV": 0.0, "states_at_fermi_level_per_eV_per_atom": 0.79, "unenhanced_sommerfeld_coefficient_mJ_per_K2_per_mol_of_atoms": 1.86, "density_g_per_cm3": 5.1, "volume_Å3_per_atom": 16.91, "magnetic_order": "antiferromagnetic", "kind_of_order_is_decided_in_this_method": true, "net_moment_μB_per_formula_unit": 0.0, "dimensions_of_bonding": 3, "is_polar": true, "nearest_neighbours_Å": {"Cr–Mn": 2.49, "Mn–Mn": 2.52, "Sc–Cr": 2.93, "Sc–Mn": 2.93}, "neighbours": {"Sc1": "6 Cr (2 at 2.93, 2 at 3.05 and 2 at 3.14 Å), 12 Mn at 3.15 to 3.53 Å and 2 Sc at 3.65 Å", "Sc2": "12 Mn at 2.93 to 3.19 Å and 4 Sc (2 at 3.25, 1 at 3.27 and 1 at 3.65 Å)", "Cr": "6 Mn at 2.49 to 2.77 Å, 3 Sc (1 at 2.93, 1 at 3.05 and 1 at 3.14 Å) and 3 Cr (2 at 3.03 and 1 at 3.05 Å)", "Mn1": "6 Mn (2 at 2.56, 2 at 2.65 and 2 at 2.69 Å) and 6 Sc (2 at 2.99, 2 at 3.10 and 2 at 3.19 Å) [icosahedron]", "Mn2 and Mn3": "5 Mn at 2.52 to 2.75 Å, 2 Cr at 2.49 to 2.77 Å and 5 Sc at 2.97 to 3.52 Å [icosahedron]", "Mn4": "2 Cr at 2.51 and 2.77 Å, 5 Mn at 2.52 to 2.75 Å and 4 Sc at 2.93 to 3.27 Å"}, "lowest_mixture_of_other_formulas": [{"formula": "ScMn2", "space_group": "Fd-3m", "share_of_atoms": 0.614, "formation_energy_eV_per_atom": -0.138, "structure_is_by_analogy": true}, {"formula": "Sc6Mn23", "space_group": "Fm-3m", "share_of_atoms": 0.22, "formation_energy_eV_per_atom": -0.098, "structure_is_by_analogy": true}, {"formula": "Cr", "share_of_atoms": 0.167}], "energy_above_that_mixture_meV_per_atom": 72}, "notes_on_the_results": {"notes": ["The crystal's relaxation began in space group R-3m with 12 atoms in the primitive cell, and didn't keep that symmetry.", "The formation energy is relative to hcp Sc (ferromagnetic in r²SCAN, unlike the real metal; the moments lower that metal by about 40 meV per Sc atom), antiferromagnetic bcc Cr and antiferromagnetic δ-Mn (lower in r²SCAN than its usual form)."]}, "run_times": {"relaxation_and_ground_state": ["The learned potential PET-OMat, first guess at the structure, which DFT may not use (12 atoms): 9 s on 4 vCPUs (AMD EPYC).", "r²SCAN single point, 3 runs (12 atoms, spin-polarised): from 59 s to 6.3 min (both of those: 256 k-points, light settings) on 4 vCPUs, summing to 8.4 min.", "r²SCAN relaxation, 13 runs (spin-polarised): from 12 s (12 atoms, 196 k-points, 7 steps) to 2.7 min (24 atoms, 120 k-points, 8 steps) on 16 vCPUs, summing to 14 min.", "r²SCAN single point, 21 runs (12 atoms, 256 k-points, spin-polarised, light settings): 22 to 58 s each on 4 vCPUs, summing to 13 min.", "r²SCAN single point, 54 runs (spin-polarised): from 12 s (12 atoms, 256 k-points, light settings) to 88 s (12 atoms, 500 k-points) on 16 vCPUs, summing to 24 min.", "r²SCAN single point with band energies (24 atoms, 240 k-points, bands at 191 k-points, spin-polarised): 6.9 min on 16 vCPUs (Intel Xeon).", "Together these used 13 vCPU-hours."]}}